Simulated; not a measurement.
{"step": "CH3NC(CH3)NCHO* + O* → CH3NC(CH3)NCO* + OH*", "face": "Cu(111)", "about": "Part of a network of reactions for the thermal atomic layer deposition of Cu on itself. The slab was cut from the crystal at rev-vdW-DF2's lattice (a = 3.608 Å), and is 6.2 Å thick, with its lowest 50% of atoms held. In rev-vdW-DF2's tests of this slab with Cl, CO and an adatom, a finer k-mesh than the energies' moved an energy of adsorption by up to 0.02 eV (1.4%), a wider cell (where the site was the same) by 0.03 eV (2.2%), and more held layers by 0.04 eV (3.0%), where the percentages are of those energies' mean size.", "method": "Plane-wave PAW DFT in our DFT code. rev-vdW-DF2 made the structures and vibrations, from starts that learned potentials proposed, and r²SCAN+rVV10, optB88-vdW and RPBE are single points on those structures. optB88-vdW is close kin to rev-vdW-DF2, so their agreement shows little, and RPBE has no dispersion, so it binds large fragments too weakly. A star marks what is adsorbed. Each fragment is alone in its cell on a clean face, where a film that grows is crowded and rough. Energies are electronic, with no zero-point energy unless they say so. The slab is Cu64, with its lowest 32 atoms held, in a cell of 0.90 nm² by 25 Å, with a dipole correction. Its k-mesh is 2×2 shifted for structures and 4×4 shifted for energies, which are extrapolated from a Gaussian smearing of 0.2 eV. Each energy had a search for lower electronic states. rev-vdW-DF2's also tested for a magnet, and the other methods have spin only where it found one. Wavenumbers are with the slab held still, so by the reduced mass the stretch of a bond to one of its atoms is too low, by up to about half where that atom is much the lighter. Reactants and products are each at their lowest found, and apart, from runs that aren't among those timed here. Atoms count as bonded within 1.22 times the sum of their covalent radii plus 0.1 Å, and hollows of different stacking aren't told apart.", "search": "The learned potential PET-MAD began 18 scans and 40 guesses with the bonds half made, and refined the lowest, which it also tried at 24 other places. Another learned potential climbed from 32 copies of the lowest tops. DFT tried 3 of the lowest paths, and a lower one may exist. Moves between sites and conformers are taken to be faster than the step. One calculator jumped between all these structures, which is the likely cause of any warning on its trajectory's energy.", "known_errors": ["Against 15 barriers of small molecules on Ru, Rh, Ir and NiAl, derived from measurements (three are those of functionals that match molecular beams, one of them RPBE), the mean absolute error was 0.41 eV (46% of the mean size) in rev-vdW-DF2, 0.50 (55%) in r²SCAN+rVV10, 0.35 (39%) in optB88-vdW and 0.16 (18%) in RPBE. On average rev-vdW-DF2 put the 7 from the gas 0.56 eV (77%) too low, the 5 splittings on the surface 0.29 eV (31%) too low and the 3 recombinations 0.28 eV (22%) too high. In rev-vdW-DF2, 29 differences between them of over 0.2 eV (0.87 on average) were 58% off, and 86% had the right sign. So rev-vdW-DF2 missed our pass mark (0.2 eV and 25%, with differences under 50% off and 85% right in sign). RPBE met it. Trends between faces are barely tested. No measured case had a halogen, a precursor or a large ligand, or was on Mo or a silicide.", "A random 162 steps were searched again on PET-MAD alone, about three times as hard and from another seed. In rev-vdW-DF2 its top was over 0.1 eV lower (about 14% of a typical barrier) in 24, and that much higher in 11. Only 10 of the lower ones were converged saddles that lead to the products, and those were at most 0.5 eV lower.", "As a test of the program alone, VASP made r²SCAN+rVV10 single points on the same structures for 1099 steps of smaller fragments without spin. Its barriers differed from our DFT code's by a mean 0.004 eV (0.6% of their mean size), and by at most 0.03."], "outcome": "The top is a saddle that was converged on DFT's forces, with a negative curvature along its mode. DFT relaxations from its two sides gave the structures before and after it. Those could stop at 0.05 eV/Å, so either may be a shelf and no true minimum.", "top_above_the_reactants_eV": {"rev-vdW-DF2": 1.35, "r²SCAN+rVV10": 1.42, "optB88-vdW": 1.39, "RPBE": 1.53, "range": "0.18 eV, 13% of their mean size (0.07 eV without RPBE)"}, "reaction_energy_eV": {"rev-vdW-DF2": 0.17, "r²SCAN+rVV10": 0.16, "optB88-vdW": 0.23, "RPBE": 0.22, "range": "0.07 eV, 36% of their mean size (0.07 eV without RPBE)", "signs": "agree"}, "rates": {"about": "By transition-state theory, at kT/h over the highest in free energy of the top and the two sides, with no tunnelling, diffusion or count of equivalent paths. Where two fragments meet, a constant is per site, and is to be multiplied by both coverages. The adsorbate's atoms vibrate harmonically on a rigid slab, with imaginary modes and those under 50 cm⁻¹ raised to that, which understates the entropy of what is loosely bound.", "°C": [200, 300, 400], "forward": {"rev-vdW-DF2_zero_point_change_to_the_top_eV": -0.19, "rev-vdW-DF2_prefactor_over_the_top_at_300_°C_per_s": "6.8e+12", "log10_rate_constant_per_s": {"rev-vdW-DF2": [0.4, 2.6, 4.2], "r²SCAN+rVV10": [-0.3, 2.0, 3.7], "optB88-vdW": [0.0, 2.3, 3.9], "RPBE": [-1.5, 1.1, 2.9], "range": [1.9, 1.5, 1.3], "range_without_RPBE": [0.7, 0.6, 0.5]}}, "backward": {"rev-vdW-DF2_zero_point_change_to_the_top_eV": -0.12, "rev-vdW-DF2_prefactor_over_the_top_at_300_°C_per_s": "1.1e+12", "log10_rate_constant_per_s": {"rev-vdW-DF2": [0.7, 2.7, 4.1], "r²SCAN+rVV10": [-0.1, 2.0, 3.5], "optB88-vdW": [1.0, 2.9, 4.2], "RPBE": [-0.6, 1.6, 3.1], "range": [1.6, 1.3, 1.1], "range_without_RPBE": [1.1, 0.9, 0.7]}}}, "in_rev-vdW-DF2": {"apart": {"CH3NC(CH3)NCHO*": "N to 1 Cu (×2); O to 1 Cu", "O*": "O to 3 Cu", "CH3NC(CH3)NCO*": "N to 1 Cu; N to 2 Cu; C to 1 Cu", "OH*": "O to 3 Cu"}, "along_the_path": {"before": {"eV_against_the_top_on_the_structures_mesh": -1.5, "parting_C12–H13_Å": 1.1, "forming_H13–O15_Å": 4.4, "bonded": "N to 1 Cu (×2); O to 1 Cu; O to 3 Cu"}, "top": {"eV_against_the_top_on_the_structures_mesh": 0.0, "parting_C12–H13_Å": 1.47, "forming_H13–O15_Å": 1.19, "bonded": "N to 1 Cu (×2); O to 1 Cu; O to 3 Cu"}, "after": {"eV_against_the_top_on_the_structures_mesh": -0.65, "parting_C12–H13_Å": 3.63, "forming_H13–O15_Å": 0.97, "bonded": "N to 1 Cu (×2); O to 1 Cu; O to 3 Cu"}}, "at_the_top": {"bonds_to_the_slab_Å": {"N5–Cu(s)": [2.01], "N11–Cu(s)": [2.01], "O14–Cu(s)": [2.04], "O15–Cu(s)": [1.96, 1.98, 2.1]}, "own_bonds_Å": {"C1–N5": 1.46, "N5–C6": 1.32, "C6–C7": 1.5, "C6–N11": 1.37, "N11–C12": 1.37, "C12–O14": 1.27, "H13–O15": 1.19}, "bader_charge_e": -1.48, "bader_charges_e": {"C1": 0.32, "N5": -1.11, "C6": 1.0, "C7": 0.01, "N11": -1.15, "C12": 1.0, "O14": -1.12, "O15": -1.04}, "work_function_eV": {"clean": 5.02, "with_it": 4.19}, "d_band_centre_of_the_bonded_atoms_when_clean_eV": -2.44, "largest_move_of_a_slab_atom_Å": 0.17, "wavenumbers_cm-1": "1367i 50 86 93 113 134 162 197 204 224 252 278 298 328 361 385 460 528 560 631 672 841 975 1003 1030 1072 1116 1151 1217 1302 1328 1343 1346 1386 1415 1422 1435 1442 1511 2899 2947 2962 2990 3005 3049", "structure_Å": "C1 0.00 0.00 2.95; H2 0.69 -0.86 3.04; H3 -0.25 0.36 3.96; H4 -0.93 -0.36 2.48; N5 0.56 1.06 2.12; C6 1.50 1.83 2.64; C7 2.06 1.57 4.01; H8 1.32 1.82 4.78; H9 2.32 0.51 4.13; H10 2.95 2.18 4.18; N11 1.93 2.92 1.93; C12 3.10 3.57 2.25; H13 4.36 2.83 2.12; O14 3.26 4.78 1.87; O15 5.19 2.43 1.37; Cu(s) 0.08 1.02 0.17; Cu(s) 1.30 3.24 0.05; Cu(s) 2.60 5.47 0.07; Cu(s) 6.49 3.27 0.14; Cu(s) 5.16 0.92 0.12; Cu(s) 3.92 3.19 -0.12"}}, "run_times": ["a search for a fragment's poses with the learned potential PET-MAD (78 atoms): 984 s on 16 vCPUs (AMD EPYC).", "a search for a step's saddles with the learned potential PET-MAD (79 atoms): 1,590 s on 16 vCPUs (AMD EPYC).", "rev-vdW-DF2 search for a saddle and its ends in our DFT code, with the learned potential PET-MAD choosing the steps (79 atoms): 1,417 s on 16 vCPUs (Intel Xeon).", "rev-vdW-DF2 relaxation of a slab in our DFT code (64 atoms): 33 s on 16 vCPUs (AMD EPYC).", "rev-vdW-DF2 single point on a slab in our DFT code, with a search for lower electronic states, 3 runs (64 to 79 atoms): 22 to 346 s each on 16 vCPUs (AMD EPYC).", "r²SCAN+rVV10 single point on a slab in our DFT code, with a search for lower electronic states, 2 runs (64 to 79 atoms): 210 to 593 s each on 16 vCPUs (AMD EPYC, Intel Xeon).", "optB88-vdW single point on a slab in our DFT code, with a search for lower electronic states, 2 runs (64 to 79 atoms): 73 to 279 s each on 16 vCPUs (Intel Xeon).", "RPBE single point on a slab in our DFT code, with a search for lower electronic states, 2 runs (64 to 79 atoms): 50 to 200 s each on 16 vCPUs (AMD EPYC).", "searches for saddles and their ends with a learned potential, and not DFT (79 atoms): 23 s on one shared H100.", "rev-vdW-DF2 force constants of an adsorbate by finite differences in our DFT code, 3 runs (79 atoms): 421 to 450 s each on 16 vCPUs (AMD EPYC, Intel Xeon)."]}